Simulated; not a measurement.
{"step": "CH2C(O)CHC(CH)O* → CH2C(O)CHC(C)O* + H*", "face": "Rh(211)", "about": "Part of a network of reactions for the thermal atomic layer deposition of Rh on itself. The slab was cut from the crystal at rev-vdW-DF2's lattice (a = 3.811 Å), and is 8.4 Å thick, with its lowest 50% of atoms held. It has (111) terraces three atoms wide, between (100) steps. In rev-vdW-DF2's tests of this slab with Cl, CO and an adatom, a finer k-mesh than the energies' moved an energy of adsorption by up to 0.02 eV (1.3%), a wider cell (where the site was the same) by 0.006 eV (0.4%), and more held layers by 0.03 eV (1.7%), where the percentages are of those energies' mean size. The clean slab has no moment in rev-vdW-DF2, but r²SCAN+rVV10 has a magnetic state that is 2 meV an atom lower, which isn't used.", "method": "Plane-wave PAW DFT in our DFT code. rev-vdW-DF2 made the structures and vibrations, from starts that learned potentials proposed, and r²SCAN+rVV10, optB88-vdW and RPBE are single points on those structures. optB88-vdW is close kin to rev-vdW-DF2, so their agreement shows little, and RPBE has no dispersion, so it binds large fragments too weakly. A star marks what is adsorbed. Each fragment is alone in its cell on a clean face, where a film that grows is crowded and rough. Energies are electronic, with no zero-point energy unless they say so. The slab is Rh72, with its lowest 36 atoms held, in a cell of 1.07 nm² by 25 Å, with a dipole correction. Its k-mesh is 2×2 shifted for structures and 3×3 for energies, which are extrapolated from a Gaussian smearing of 0.2 eV. Each energy had a search for lower electronic states. rev-vdW-DF2's also tested for a magnet, and the other methods have spin only where it found one. Wavenumbers are with the slab held still, so by the reduced mass the stretch of a bond to one of its atoms is too low, by up to about half where that atom is much the lighter. Reactants and products are each at their lowest found, and apart, from runs that aren't among those timed here. Atoms count as bonded within 1.22 times the sum of their covalent radii plus 0.1 Å, and hollows of different stacking aren't told apart.", "search": "The learned potential PET-MAD began 18 scans and 40 guesses with the bonds half made, and refined the lowest, which it also tried at 24 other places. Another learned potential climbed from 32 copies of the lowest tops. DFT tried 2 of the lowest paths, and a lower one may exist. Moves between sites and conformers are taken to be faster than the step. One calculator jumped between all these structures, which is the likely cause of any warning on its trajectory's energy.", "known_errors": ["Against 15 barriers of small molecules on Ru, Rh, Ir and NiAl, derived from measurements (three are those of functionals that match molecular beams, one of them RPBE), the mean absolute error was 0.41 eV (46% of the mean size) in rev-vdW-DF2, 0.50 (55%) in r²SCAN+rVV10, 0.35 (39%) in optB88-vdW and 0.16 (18%) in RPBE. On average rev-vdW-DF2 put the 7 from the gas 0.56 eV (77%) too low, the 5 splittings on the surface 0.29 eV (31%) too low and the 3 recombinations 0.28 eV (22%) too high. In rev-vdW-DF2, 29 differences between them of over 0.2 eV (0.87 on average) were 58% off, and 86% had the right sign. So rev-vdW-DF2 missed our pass mark (0.2 eV and 25%, with differences under 50% off and 85% right in sign). RPBE met it. Trends between faces are barely tested. No measured case had a halogen, a precursor or a large ligand, or was on Mo or a silicide.", "A random 162 steps were searched again on PET-MAD alone, about three times as hard and from another seed. In rev-vdW-DF2 its top was over 0.1 eV lower (about 14% of a typical barrier) in 24, and that much higher in 11. Only 10 of the lower ones were converged saddles that lead to the products, and those were at most 0.5 eV lower.", "As a test of the program alone, VASP made r²SCAN+rVV10 single points on the same structures for 1099 steps of smaller fragments without spin. Its barriers differed from our DFT code's by a mean 0.004 eV (0.6% of their mean size), and by at most 0.03."], "outcome": "The top is a saddle that was converged on DFT's forces, with a negative curvature along its mode. DFT relaxations from its two sides gave the structures before and after it. Those could stop at 0.05 eV/Å, so either may be a shelf and no true minimum.", "top_above_the_reactants_eV": {"rev-vdW-DF2": 0.59, "r²SCAN+rVV10": 0.62, "optB88-vdW": 0.69, "RPBE": 0.57, "range": "0.12 eV, 19% of their mean size (0.10 eV without RPBE)"}, "reaction_energy_eV": {"rev-vdW-DF2": -0.25, "r²SCAN+rVV10": -0.29, "optB88-vdW": -0.18, "RPBE": -0.32, "range": "0.14 eV, 54% of their mean size (0.11 eV without RPBE)", "signs": "agree"}, "rates": {"about": "By transition-state theory, at kT/h over the highest in free energy of the top and the two sides, with no tunnelling, diffusion or count of equivalent paths. Where two fragments meet, a constant is per site, and is to be multiplied by both coverages. The adsorbate's atoms vibrate harmonically on a rigid slab, with imaginary modes and those under 50 cm⁻¹ raised to that, which understates the entropy of what is loosely bound.", "°C": [200, 300, 400], "forward": {"rev-vdW-DF2_zero_point_change_to_the_top_eV": -0.16, "rev-vdW-DF2_prefactor_over_the_top_at_300_°C_per_s": "9.4e+12", "log10_rate_constant_per_s": {"rev-vdW-DF2": [8.3, 9.2, 9.8], "r²SCAN+rVV10": [8.0, 8.9, 9.6], "optB88-vdW": [7.2, 8.3, 9.1], "RPBE": [8.6, 9.4, 10.0], "range": [1.4, 1.1, 0.9], "range_without_RPBE": [1.1, 0.9, 0.7]}}, "backward": {"rev-vdW-DF2_zero_point_change_to_the_top_eV": -0.02, "rev-vdW-DF2_prefactor_over_the_top_at_300_°C_per_s": "6.2e+12", "log10_rate_constant_per_s": {"rev-vdW-DF2": [4.0, 5.6, 6.7], "r²SCAN+rVV10": [3.3, 5.0, 6.2], "optB88-vdW": [3.7, 5.3, 6.5], "RPBE": [3.5, 5.2, 6.3], "range": [0.7, 0.6, 0.5], "range_without_RPBE": [0.7, 0.6, 0.5]}}}, "in_rev-vdW-DF2": {"apart": {"CH2C(O)CHC(CH)O*": "C to 2 Rh; O to 1 Rh (×2); C to 1 Rh (×2)", "CH2C(O)CHC(C)O*": "C to 3 Rh; C to 1 Rh (×3); O to 1 Rh (×2)", "H*": "H to 2 Rh"}, "along_the_path": {"before": {"eV_against_the_top_on_the_structures_mesh": -0.04, "parting_C1–H2_Å": 1.23, "bonded": "C to 3 Rh; H to 1 Rh; C to 1 Rh (×3); O to 1 Rh (×2)"}, "top": {"eV_against_the_top_on_the_structures_mesh": 0.0, "parting_C1–H2_Å": 1.46, "bonded": "C to 3 Rh; H to 1 Rh; C to 1 Rh (×3); O to 1 Rh (×2)"}, "after": {"eV_against_the_top_on_the_structures_mesh": -0.7, "parting_C1–H2_Å": 3.27, "bonded": "C to 3 Rh; H to 3 Rh; C to 1 Rh (×3); O to 1 Rh (×2)"}}, "at_the_top": {"bonds_to_the_slab_Å": {"C1–Rh(s)": [2.01, 2.03, 2.04], "H2–Rh(s)": [1.64], "C3–Rh(s)": [2.35], "O4–Rh(s)": [2.06], "C5–Rh(s)": [2.12], "C8–Rh(s)": [2.19], "O11–Rh(s)": [2.08]}, "own_bonds_Å": {"C1–C3": 1.49, "C3–O4": 1.32, "C3–C5": 1.45, "C5–C7": 1.48, "C7–C8": 1.45, "C7–O11": 1.29}, "bader_charge_e": -1.02, "bader_charges_e": {"C1": -0.32, "C3": 0.65, "O4": -1.0, "C5": -0.11, "C7": 0.75, "C8": -0.12, "O11": -1.06}, "work_function_eV": {"clean": 5.15, "with_it": 5.05}, "d_band_centre_of_the_bonded_atoms_when_clean_eV": -1.75, "largest_move_of_a_slab_atom_Å": 0.18, "wavenumbers_cm-1": "595i 113 137 234 269 277 323 324 373 401 429 446 506 546 624 629 651 694 763 848 926 959 1014 1163 1206 1221 1326 1346 1398 1831 2967 3006 3048", "structure_Å": "C1 0.00 0.00 0.11; H2 0.59 1.08 0.88; C3 -0.47 -0.86 1.23; O4 -1.65 -0.62 1.74; C5 0.36 -1.95 1.70; H6 -0.04 -2.53 2.55; C7 1.82 -2.09 1.54; C8 2.75 -0.98 1.47; H9 2.37 -0.06 1.93; H10 3.74 -1.27 1.84; O11 2.28 -3.30 1.58; Rh(s) -1.29 0.60 -1.31; Rh(s) 0.83 -1.11 -1.37; Rh(s) 1.19 1.50 -0.59; Rh(s) -0.58 -2.88 0.04; Rh(s) -2.74 -1.17 0.09; Rh(s) 3.25 -0.32 -0.56; Rh(s) 1.53 -4.51 0.06"}}, "run_times": ["a search for a fragment's poses with the learned potential PET-MAD (83 atoms): 630 s on 16 vCPUs (AMD EPYC).", "a search for a step's saddles with the learned potential PET-MAD (83 atoms): 774 s on 16 vCPUs (AMD EPYC).", "rev-vdW-DF2 search for a saddle and its ends in our DFT code, with the learned potential PET-MAD choosing the steps (83 atoms): 754 s on 16 vCPUs (Intel Xeon).", "rev-vdW-DF2 relaxation of a slab in our DFT code (72 atoms): 34 s on 16 vCPUs (AMD EPYC).", "rev-vdW-DF2 single point on a slab in our DFT code, with a search for lower electronic states, 3 runs (72 to 83 atoms): 25 to 363 s each on 16 vCPUs (AMD EPYC).", "r²SCAN+rVV10 single point on a slab in our DFT code, with a search for lower electronic states, 2 runs (72 to 83 atoms): 122 to 650 s each on 16 vCPUs (AMD EPYC, Intel Xeon).", "optB88-vdW single point on a slab in our DFT code, with a search for lower electronic states, 2 runs (72 to 83 atoms): 38 to 56 s each on 16 vCPUs (AMD EPYC).", "RPBE single point on a slab in our DFT code, with a search for lower electronic states, 2 runs (72 to 83 atoms): 29 to 49 s each on 16 vCPUs (AMD EPYC).", "searches for saddles and their ends with a learned potential, and not DFT (83 atoms): 19 s on one shared H100.", "rev-vdW-DF2 force constants of an adsorbate by finite differences in our DFT code, 2 runs (83 atoms): 594 to 1,602 s each on 16 vCPUs (AMD EPYC, Intel Xeon)."]}